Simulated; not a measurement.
{"what": "The least recoil energy that knocks La off a surface, as in sputtering and in the ion step of plasma atomic layer etching", "surface": "bare hexagonal La₂O₃(0001)", "kick": "It's given to the La atom, along the outward normal.", "series": "Other records change the material, its ending, the modifier, its coverage, the kicked atoms or the angle.", "method": "Born–Oppenheimer molecular dynamics in plane-wave PAW DFT, with r²SCAN in VASP, a cutoff of 400 eV and no dipole correction. It has Γ alone, Gaussian smearing of 0.08 eV, whose free energy it follows, and the PAW files La and O.", "search": "The kicked atoms are given one common velocity, and the rest start still, at 0 K. Velocity Verlet moves them on VASP's forces, with no thermostat and a time step that keeps each move under about 0.1 Å. As bonds stretch, the electrons are solved again from spin-polarised starts, and a lower state is taken. A trial near the threshold then goes back to about where that state became the lower. The energy that it still gains is added to the outward motion of the kicked atoms and their ligands. A trial ends once the leading atom has turned back, or has come clear, with whatever it carries, by 2.5 Å more than the covalent radii's sum and at least 4 Å, or by 0.8 Å less once it's over the whole slab and pulled by under 0.2 eV/Å. One that does neither in 1.6 ps or 700 steps, or that nears the slab's next image, counts as not leaving. One that is clear counts as leaving if it has energy to spare. That is its kinetic energy along the normal, less the binding that remains and the numerical drift of the total energy, of which a hot molecule, or one with atoms that weren't kicked, is charged only its rise's share. The binding comes from the slab and the fragment calculated apart, each neutral and as it stands. Kicks are tried until one that takes it off and one that doesn't lie within 6%. That assumes that a stronger kick never does less, which can fail where the atom runs into others or can take them with it.", "limits": "This is one site and one direction, and counts only the first flight. What leaves is taken to be neutral, and the electrons stay in their lowest state that was found. Their total spin is free to change, which a real flight may be too quick for, and would then cost more. There are no vibrations, which would spread the threshold, and no spin–orbit coupling, which would lower it for a heavy open-shell atom. It isn't the ion energy at which sputtering begins, since an ion passes on only part of its energy, and that has to be turned outwards.", "check_against_measurements": "Three thresholds in r²SCAN were checked against electron-beam damage. A threshold's largest part is the energy to free an atom, which was checked by 24 elements' cohesive energies, without zero-point or spin–orbit terms. In r²SCAN those are a mean of 0.36 eV (6%) off, and the differences between elements 0.51 eV (25%), of which 94% have the right sign. The three thresholds meet the marks that were set beforehand, and those differences miss theirs, of 20%. Neither check has a surface of this sort, so it's unchecked.", "slab": "La₃₆O₅₄, over 120 Å². The slab was cut from the bulk crystal, with 2 layers of five planes, of which the lowest is held. Its back is bare and relaxed. Its lattice is r²SCAN+rVV10's, from our DFT code. Its free atoms were relaxed in r²SCAN in VASP, to a largest force of 0.03 eV/Å.", "threshold_in_r²SCAN": {"no_threshold": "The search was stopped unfinished, for want of computing time. A kick of 23.95 eV took the La off, as LaO₃. One of 21.77 eV didn't."}, "the_kicked_atoms": {"about": "In r²SCAN, before the kick. Bonds are judged by distance, up to 1.25 times the covalent radii's sum, but none is counted between a compound's cations, and only one for an H on a non-metal. Bader's charges scatter by about 0.1 e between like atoms.", "kicked_mass_Da": 138.9, "depth_of_the_La_under_the_highest_atom_Å": 0.61, "bonds_to_the_rest_Å": {"La–O": [2.35, 2.35, 2.35, 2.73, 2.73, 2.73]}, "Bader_charges_e": {"the_kicked_La": 2.09, "mean_of_the_atoms_that_hold_it": {"O": -1.4}}, "the_slab's_gap_on_these_k_points_eV": 4.54}, "frozen_removal_energy": {"about": "The energy to take the kicked atoms far away with every atom frozen, theirs and the slab's, as single points on the r²SCAN structure. The slab and the free atoms are each neutral, and each the lowest that a few starting spins led to. The other methods start from r²SCAN's electronic states, and only rVV10 has long-range dispersion. Nothing relaxes, so it's more than a desorption energy.", "eV": {"r²SCAN": 17.92, "r²SCAN+rVV10": 18.28, "PBEsol": 18.41, "RPBE": 16.24, "HSE06": 17.97}, "the_methods": "agree that it costs energy", "spread_eV": 2.17, "spread_%_of_r²SCAN's": 12.1, "moments_in_r²SCAN_μB": {"free La": 3, "the slab that is left": 3.0}, "note": "That is r²SCAN's lowest state of the free atom, but the real one's has 1 unpaired electrons, by ASE's table."}, "trials_in_r²SCAN": [{"kick_eV": 21.77, "outcome": "LaO₃ comes clear, but would fall back", "after_fs": 258, "steps_calculated": 111, "highest_rise_Å": 5.93, "kinetic_energy_along_the_normal_eV": 1.01, "binding_that_remains_eV": 1.82, "spare_eV": -0.81, "gained_by_changes_of_spin_state_eV": 0.09, "drift_of_the_total_energy_%_of_the_kick": 0.1}, {"kick_eV": 23.95, "outcome": "LaO₃ leaves", "after_fs": 197, "steps_calculated": 94, "highest_rise_Å": 5.79, "kinetic_energy_along_the_normal_eV": 2.93, "binding_that_remains_eV": 1.1, "spare_eV": 1.79, "gained_by_changes_of_spin_state_eV": 0.18, "drift_of_the_total_energy_%_of_the_kick": 0.2}, {"kick_eV": 25.39, "outcome": "LaO₃ leaves", "after_fs": 172, "steps_calculated": 89, "highest_rise_Å": 5.7, "kinetic_energy_along_the_normal_eV": 4.23, "binding_that_remains_eV": 1.47, "spare_eV": 2.73, "gained_by_changes_of_spin_state_eV": 0.14, "drift_of_the_total_energy_%_of_the_kick": 0.1}], "tests_of_the_method": {"The frozen removal energy in r²SCAN on a shifted 2×2 mesh": {"eV": 17.9, "difference_eV": -0.02, "difference_%": -0.1}}, "structure": {"about": "In Å, with atoms counted from 0.", "cell": [[11.786, 0.0, 0.0], [-5.893, 10.207, 0.0], [0.0, 0.0, 24.3]], "symbols": ["O", "O", "O", "O", "O", "O", "O", "O", "O", "La", "La", "La", "La", "La", "La", "La", "La", "La", "O", "O", "O", "O", "O", "O", "O", "O", "O", "La", "La", "La", "La", "La", "La", "La", "La", "La", "O", "O", "O", "O", "O", "O", "O", "O", "O", "O", "O", "O", "O", "O", "O", "O", "O", "O", "La", "La", "La", "La", "La", "La", "La", "La", "La", "O", "O", "O", "O", "O", "O", "O", "O", "O", "La", "La", "La", "La", "La", "La", "La", "La", "La", "O", "O", "O", "O", "O", "O", "O", "O", "O"], "positions": [[1.963, 1.134, 2.0], [-0.001, 4.536, 2.0], [-1.966, 7.938, 2.0], [5.892, 1.134, 2.0], [3.927, 4.536, 2.0], [1.963, 7.938, 2.0], [9.82, 1.134, 2.0], [7.856, 4.536, 2.0], [5.892, 7.938, 2.0], [-0.001, 2.267, 2.603], [-1.965, 5.67, 2.603], [-3.93, 9.072, 2.603], [3.928, 2.267, 2.603], [1.963, 5.67, 2.603], [-0.001, 9.072, 2.603], [7.856, 2.267, 2.603], [5.892, 5.67, 2.603], [3.928, 9.072, 2.603], [11.784, 0.0, 4.106], [9.82, 3.402, 4.106], [7.855, 6.805, 4.106], [3.926, 0.0, 4.106], [1.962, 3.402, 4.106], [-0.002, 6.805, 4.106], [7.855, 0.0, 4.106], [5.891, 3.402, 4.106], [3.926, 6.805, 4.106], [1.96, 1.131, 5.585], [-0.005, 4.533, 5.585], [-1.969, 7.936, 5.585], [5.888, 1.131, 5.585], [3.924, 4.533, 5.585], [1.96, 7.936, 5.585], [9.817, 1.131, 5.585], [7.853, 4.533, 5.585], [5.888, 7.936, 5.585], [-0.004, 2.265, 6.241], [-1.968, 5.668, 6.241], [-3.933, 9.07, 6.241], [3.924, 2.265, 6.241], [1.96, 5.668, 6.241], [-0.004, 9.07, 6.241], [7.853, 2.265, 6.241], [5.889, 5.668, 6.241], [3.924, 9.07, 6.241], [1.959, 1.13, 8.03], [-0.005, 4.533, 8.03], [-1.97, 7.936, 8.03], [5.888, 1.131, 8.029], [3.924, 4.533, 8.029], [1.959, 7.936, 8.03], [9.817, 1.131, 8.029], [7.853, 4.533, 8.029], [5.888, 7.935, 8.03], [-0.005, 2.264, 8.686], [-1.969, 5.667, 8.686], [-3.933, 9.069, 8.687], [3.924, 2.264, 8.687], [1.959, 5.667, 8.686], [-0.005, 9.069, 8.686], [7.853, 2.265, 8.686], [5.888, 5.667, 8.687], [3.924, 9.069, 8.686], [5.885, 10.202, 10.182], [9.814, 3.398, 10.182], [7.85, 6.8, 10.182], [-1.972, 10.202, 10.182], [1.956, 3.398, 10.182], [-0.007, 6.8, 10.182], [1.957, 10.202, 10.182], [5.885, 3.398, 10.182], [3.921, 6.8, 10.181], [1.959, 1.131, 11.696], [-0.005, 4.533, 11.697], [-1.97, 7.936, 11.696], [5.888, 1.131, 11.697], [3.924, 4.534, 11.696], [1.959, 7.936, 11.696], [9.817, 1.131, 11.696], [7.852, 4.534, 11.696], [5.888, 7.936, 11.696], [-0.006, 2.265, 12.307], [-1.97, 5.667, 12.306], [-3.935, 9.069, 12.307], [3.922, 2.265, 12.306], [1.958, 5.667, 12.306], [-0.006, 9.069, 12.306], [7.851, 2.265, 12.306], [5.887, 5.667, 12.306], [3.922, 9.068, 12.306]], "held_atoms": [0, 1, 2, 3, 4, 5, 6, 7, 8, 9, 10, 11, 12, 13, 14, 15, 16, 17, 18, 19, 20, 21, 22, 23, 24, 25, 26, 27, 28, 29, 30, 31, 32, 33, 34, 35, 36, 37, 38, 39, 40, 41, 42, 43, 44], "kicked_atoms": [72], "direction_of_the_kick": [0, 0, 1], "moves_of_over_0.2_Å_by_the_end_of_the_trial_at_23.95_eV": {"O 45": [0.01, 0.0, 0.33], "O 52": [0.0, 0.0, 1.52], "La 55": [0.26, 0.15, 0.21], "La 60": [0.0, -0.3, 0.21], "La 61": [-0.26, 0.15, 0.21], "O 63": [-0.64, -0.39, 0.29], "O 64": [1.02, -0.58, 0.67], "O 65": [0.01, 1.19, 0.73], "O 66": [0.67, -0.38, 0.29], "O 67": [0.02, 0.76, 0.29], "O 68": [0.21, 0.13, -0.12], "O 69": [-0.02, -0.23, -0.11], "O 70": [-1.06, -0.62, 0.79], "O 71": [-0.19, 0.1, -0.1], "La 72": [0.0, 0.0, 5.79], "La 73": [0.14, -0.04, 0.34], "La 74": [0.07, 0.15, 0.33], "La 75": [-0.08, -0.15, 0.32], "La 76": [-0.17, 0.0, 0.33], "La 78": [0.1, -0.11, 0.35], "La 80": [-0.07, 0.15, 0.33], "O 81": [0.13, -0.09, 5.49], "O 82": [0.06, 0.03, -0.65], "O 83": [-0.01, 0.15, 5.65], "O 84": [-0.13, -0.03, 5.6], "O 85": [0.0, 0.06, 0.43], "O 86": [0.07, -0.04, 0.44], "O 87": [0.0, -0.05, -0.64], "O 88": [-0.02, 0.01, -0.58], "O 89": [-0.06, -0.02, 0.42]}}, "run_times": ["r²SCAN relaxation in VASP (90 atoms): 2,086 s on 16 vCPUs (AMD EPYC).", "single point in VASP (r²SCAN), 7 runs (86 to 90 atoms): 383 to 4,110 s each on 16 vCPUs (AMD EPYC).", "single points of a free atom or molecule in VASP, in several spin states (r²SCAN), 4 runs (1 to 4 atoms): 436 to 2,705 s each on 16 vCPUs (AMD EPYC, Intel Xeon).", "a leg of a r²SCAN trajectory in VASP, 28 runs (90 atoms): 3,188 to 26,655 s each on 16 vCPUs (AMD EPYC, Intel Xeon).", "single points in VASP (r²SCAN, r²SCAN+rVV10, PBEsol, RPBE), 2 runs (89 to 90 atoms): 1,637 to 2,434 s each on 16 vCPUs (Intel Xeon).", "single points of a free atom or molecule in VASP, in several spin states (r²SCAN, r²SCAN+rVV10, PBEsol, RPBE) (1 atoms): 2,651 s on 16 vCPUs (Intel Xeon).", "r²SCAN single point in VASP, with Bader's charges by critic2 (90 atoms): 485 s on 16 vCPUs (Intel Xeon).", "single points in VASP (r²SCAN, HSE06), 2 runs (89 to 90 atoms): 3,016 to 4,875 s each on 16 vCPUs (AMD EPYC).", "single points of a free atom or molecule in VASP, in several spin states (r²SCAN, HSE06) (1 atoms): 2,389 s on 16 vCPUs (Intel Xeon)."]}